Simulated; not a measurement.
{"formula": "Y3Mn2Sn7", "space_group": "Cmmm", "property": "Mössbauer parameters", "of": {"nucleus": "119Sn"}, "method": {"name": "r²SCAN", "program": "dft", "known_error": "In our tests its isomer shifts missed 27 measured ones by 0.12 mm/s on average, and its splittings were typically a quarter off, and too large for tin(II)."}, "notes": ["The parameters are for atoms at rest. Velocities are for the γ ray of 23.87 keV. The splitting has the sign of eQVzz, for the excited level's tabulated quadrupole moment Q of −132 mb (Stone, IAEA, INDC(NDS)-0833, 2021). A site's number counts its element's sites in the structure's order.", "The hyperfine field rests on the calculated magnetic order, leaves out its orbital and dipolar parts, and isn't given as a value. At Sb in Pd₂MnSb it was 15% too large (Phys. Rev. C 13, OSTI 7362589).", "The isomer shift is against CaSnO₃ or SnO₂, from the density at the nucleus by a straight line that is fitted to the measured shifts of 27 sites. How well it ranks similar crystals hasn't been tested.", "Spin–orbit coupling is left out, which can move the gradients at and beside Sn. In our tests it moved some heavy elements' by next to nothing, and Bi's in Bi₂Se₃ by over half.", "The gradients are those of the magnetic state, whose order, uneven filling of the orbitals or slight distortion can give a site a gradient or an asymmetry that the structure's symmetry forbids.", "The remaining notes are on the crystal's structure and ground state.", "r²SCAN can give a metal moments that are too large, or that the real one lacks, and can choose the wrong order."], "values": {"sites": {"Sn1": {"isomer_shift_mm_per_s": 2.44, "quadrupole_splitting_mm_per_s": -1.7, "Vzz_1e21_V_per_m2": 20.3, "asymmetry": 0.24, "Vzz_axis": "along b", "contact_hyperfine_field_T": null}, "Sn2": {"isomer_shift_mm_per_s": 1.91, "quadrupole_splitting_mm_per_s": -1.34, "Vzz_1e21_V_per_m2": 15.6, "asymmetry": 0.49, "Vzz_axis": "along a", "contact_hyperfine_field_T": null}, "Sn3": {"isomer_shift_mm_per_s": 2.07, "quadrupole_splitting_mm_per_s": -1.18, "Vzz_1e21_V_per_m2": 13.4, "asymmetry": 0.66, "Vzz_axis": "along c", "contact_hyperfine_field_T": null}, "Sn4": {"isomer_shift_mm_per_s": 2.22, "quadrupole_splitting_mm_per_s": -2.33, "Vzz_1e21_V_per_m2": 27.7, "asymmetry": 0.27, "Vzz_axis": "along a", "contact_hyperfine_field_T": null}}, "mean_isomer_shift_mm_per_s": 2.12}, "structure": {"cell": {"a": 4.806, "b": 27.776, "c": 4.454}, "sites": [["Y", "2a", 0, 0, 0], ["Y", "4j", 0, 0.3158, 0.5], ["Mn", "4i", 0, 0.1301, 0], ["Sn", "2c", 0.5, 0, 0.5], ["Sn", "4i", 0, 0.2222, 0], ["Sn", "4i", 0, 0.4091, 0], ["Sn", "4j", 0, 0.0833, 0.5]], "relaxed_in": "r²SCAN", "starting_structure": "a guess, made by putting other elements into a known structure and scaling its cell"}, "ground_state": {"method": "r²SCAN", "program": "dft", "energy_above_hull_meV_per_atom": 147, "magnetic_order": "antiferromagnetic"}, "notes_on_the_results": {"notes": ["At Sn1 the calculation gives a contact hyperfine field of zero.", "At Sn2 the calculation gives a contact hyperfine field of size 17.8 T.", "At Sn3 the calculation gives a contact hyperfine field of size 0.5 T.", "At Sn4 the calculation gives a contact hyperfine field of size 30.0 T.", "By Löwdin's projections, Sn1's valence shell holds 1.53 s and 2.56 p electrons, of which the p orbital along the axis of Vzz holds 0.69 electrons, and the two across it 0.94 each on average; Sn2's valence shell holds 1.40 s and 3.09 p electrons, of which the p orbital along the axis of Vzz holds 0.87 electrons, and the two across it 1.11 each on average; Sn4's valence shell holds 1.49 s and 2.86 p electrons, of which the p orbital along the axis of Vzz holds 0.75 electrons, and the two across it 1.06 each on average. These counts move charge from anions to cations, so they compare only between sites with like neighbours, and to about 0.03 electron. In our tests such counts followed large changes of a gradient, but not always those of about 10%. In a few test crystals an s electron was worth about +3.6 mm/s of shift, and a p electron −0.4."]}, "run_times": {"this_property": ["r²SCAN single point with electric field gradients, 2 runs (24 atoms, spin-polarised): 75 s (140 k-points) and 2.5 min (336 k-points) on 16 vCPUs (AMD EPYC).", "r²SCAN single point (24 atoms, 140 k-points, spin-polarised): 82 s on 16 vCPUs (AMD EPYC).", "Together these used 81 vCPU-minutes."]}}